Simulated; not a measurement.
{"formula": "CeIrGe", "space_group": "Pnma", "property": "Mössbauer parameters", "of": {"nucleus": "193Ir"}, "method": {"name": "r²SCAN", "program": "dft", "known_error": "These runs use the DFT code's usual PAW data, as the ground state did."}, "notes": ["The hyperfine field rests on the calculated magnetic order, leaves out its orbital and dipolar parts, which can be as large, and isn't given as a value. It has hardly been tested at this nucleus, and may be several times off.", "Spin–orbit coupling is left out, which can move the gradients at and beside Ce and Ir. In our tests it moved some heavy elements' by next to nothing, and Bi's in Bi₂Se₃ by over half.", "The gradients are those of the magnetic state, whose order, uneven filling of the orbitals or slight distortion can give a site a gradient or an asymmetry that the structure's symmetry forbids.", "The remaining notes are on the crystal's structure and ground state.", "r²SCAN leaves the 4f electron of trivalent Ce at the Fermi level, which can make an insulator a metal. A partly filled 4f shell has several states in r²SCAN, and a calculation can end in one that is up to 0.1 eV per atom above the lowest.", "r²SCAN can give a metal moments that are too large, or that the real one lacks, and can choose the wrong order."], "structure": {"cell": {"a": 7.11, "b": 4.407, "c": 7.54}, "sites": [["Ce", "4c", 0.016, 0.25, 0.1992], ["Ir", "4c", 0.2874, 0.25, 0.9109], ["Ge", "4c", 0.176, 0.25, 0.5834]], "relaxed_in": "r²SCAN", "starting_structure": "a measured one from the Crystallography Open Database"}, "values": {"sites": {"Ir": {"isomer_shift_mm_per_s": 0.77, "quadrupole_splitting_mm_per_s": 4.35, "Vzz_1e21_V_per_m2": 28.1, "asymmetry": 0.15, "Vzz_axis": "at 85° to its shortest bond (to Ge)", "contact_hyperfine_field_T": null}}}, "ground_state": {"method": "r²SCAN", "program": "dft", "energy_above_hull_meV_per_atom": 0, "magnetic_order": "ferromagnetic"}, "notes_on_the_results": {"notes": ["The parameters are for atoms at rest. Velocities are for the γ ray of 73 keV. The splitting has the sign of eQVzz, for the ground level's tabulated quadrupole moment Q of +751 mb (Stone, IAEA, INDC(NDS)-0833, 2021).", "At Ir the calculation gives a contact hyperfine field of +1.6 T, counted as positive along the crystal's net spin moment.", "By Löwdin's projections in the DFT code, Ir's d orbitals hold 8.00 electrons, and dxy + dx²−y² − (dxz + dyz)/2 − dz² is 0.00, with z along the axis of Vzz. These counts move charge from anions to cations, so they compare only between sites with like neighbours, and to about 0.03 electron. A positive imbalance makes Vzz more positive, but uneven p orbitals, which aren't counted, often outweigh it.", "The isomer shift is against Ir metal, from the density at the nucleus by a straight line that is fitted to the measured shifts of 7 sites. So few sites make the known error itself unsure, and five of them are complex ions, which we calculated in salts of our own choice."]}, "run_times": {"this_property": ["r²SCAN single point with electric field gradients (12 atoms, 792 k-points, spin-polarised): 3.0 min on 16 vCPUs (Intel Xeon).", "r²SCAN single point with electric field gradients on a coarser k-mesh as a check (12 atoms, 400 k-points, spin-polarised): 6.9 min on 4 vCPUs (Intel Xeon).", "r²SCAN single point (12 atoms, 384 k-points, spin-polarised): 2.2 min on 16 vCPUs (AMD EPYC).", "Together these used 1.8 vCPU-hours."]}}